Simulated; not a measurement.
{"formula": "Ti2InC", "space_group": "P6_3/mmc", "property": "the optical frequencies, with the atoms that move in each", "method": {"name": "lattice dynamics at Γ, starting from the crystal as relaxed in r²SCANh", "program": "our DFT code", "run_in": "r²SCANh", "as_run": ["Our DFT code calculated the vibrations at Γ from displacements in r²SCANh, for the relaxed crystal. No second code here has checked a metal's vibrations in a hybrid."], "in_general": "The harmonic frequencies at the zone centre of the primitive cell are calculated in the ground state's own method and magnetic order, for a metal or an insulator. They leave out the longitudinal shift, anharmonicity and the rest of the zone, so they can't show that a crystal is stable. Against 15 or more crystals' measurements, r²SCAN's and HSE06's highest frequency was typically 2 or 3% off, more if soft. Our DFT code gives the force constants, or VASP the forces on displaced atoms, from which our own scripts take them. The scripts impose the crystal's symmetry and the acoustic sum rule, and find the modes."}, "notes": ["Our DFT code calculated the vibrations at Γ from displacements in r²SCANh, for the relaxed crystal. No second code here has checked a metal's vibrations in a hybrid."], "structure": {"cell": {"a": 3.122, "c": 14.12}, "sites": [["Ti", "4f", "1/3", "2/3", 0.5783], ["In", "2c", "1/3", "2/3", 0.25], ["C", "2a", 0, 0, 0]], "relaxed_in": "r²SCANh", "starting_structure": "a calculated one from the Materials Project"}, "values": {"lowest_optical_vibration_at_Γ_in_cm⁻¹": 68, "highest_vibration_at_Γ_without_the_longitudinal_shift_in_cm⁻¹": 643}, "notes_on_the_results": {"notes": ["Optical vibrations at Γ in cm⁻¹, each with the element that has the largest share of its kinetic energy: 68 (×2, 100% In), 88 (×2, 89% Ti), 101 (×2, 48% In), 131 (98% In), 149 (90% Ti), 200 (48% In), 267 (×2, 100% Ti), 271 (×2, 100% Ti), 383 (100% Ti), 392 (98% Ti), 591 (90% C), 601 (90% C), 641 (×2, 89% C), 643 (×2, 89% C).", "Each element's frequency in cm⁻¹, if one of its atoms moved in every primitive cell, all in step, with the other atoms held, as a root mean square over sites and directions: Ti 274, In 99 and C 594. That leaves out the forces between an atom and its own copies, the nearest 3.1 Å away, so an atom that moved alone could be far faster. The root mean square of all the frequencies at Γ, with the three acoustic ones as zero, is 358 cm⁻¹."]}, "run_times": {"this_calculation": ["Our DFT code, r²SCANh finite-difference Γ-point phonons with their ground state (8 atoms, 1,024 k-points): 14 min on 32 vCPUs (AMD EPYC).", "Our DFT code, r²SCAN single point with band energies (8 atoms, 507 k-points, bands at 164 k-points): 12 s on 4 vCPUs (AMD EPYC).", "Together these used 7.5 vCPU-hours."]}}